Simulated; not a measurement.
{"formula": "Ca2Zn2Sn", "space_group": "Immm", "property": "relaxed structure and formation energy", "method": {"name": "r²SCAN", "program": "dft", "known_error": "On alloys and other crystals with few anions or none in our tests, it missed measured formation enthalpies by 0.05 eV per atom and volumes by 1.5% on average. Its competing phases and elements may have used any of our builds. Put on one zero, their energies agreed within 0.13 meV per atom in nine of ten, but about one magnetic run in fifty ended in another state."}, "notes": ["A learned potential took the relaxation's first steps, and DFT finished it. No distortion of lower symmetry was looked for, except any that an order of spins or orbitals brings, so the crystal may be unstable against one.", "The values with spin–orbit coupling rest on a further run, with no atom moved. All the others leave it out.", "The hull is built from a list of measured and predicted phases of these elements, in the same method. Most of those were relaxed by a learned potential and then loosely by DFT, which in a few left the potential's cell as it was.", "The states at the Fermi level are averaged over about 0.1 eV.", "The formation energy is relative to fcc Ca, hcp Zn and grey Sn.", "r²SCAN puts grey tin, the reference for Sn, about 0.1 eV per atom too far below white tin, the metal (against the real difference in Mehl et al., arXiv:2010.07168). So a metal's formation energy can be about 0.1 eV too high for each Sn atom, as our fit to measured intermetallics also finds, with a wide scatter. That changes its energy above the hull only where elemental Sn is a competing phase."], "values": {"formation_energy_eV_per_atom": -0.44, "energy_above_hull_meV_per_atom": 90, "cohesive_energy_eV_per_atom": 2.51, "band_gap_eV": 0.0, "states_at_fermi_level_per_eV_per_atom": 0.36, "unenhanced_sommerfeld_coefficient_mJ_per_K2_per_mol_of_atoms": 0.86, "density_g_per_cm3": 4.55, "volume_Å3_per_atom": 24.04, "magnetic_order": "none", "formation_energy_with_spin_orbit_eV_per_atom": -0.44, "band_gap_with_spin_orbit_eV": 0.0, "states_at_fermi_level_with_spin_orbit_per_eV_per_atom": 0.37, "dimensions_of_bonding": 3, "is_polar": false, "nearest_neighbours_Å": {"Zn–Zn": 2.42, "Zn–Sn": 2.77, "Ca–Zn": 3.19}, "neighbours": {"Ca": "6 Zn (4 at 3.19 and 2 at 3.22 Å), 4 Sn (2 at 3.50 and 2 at 3.52 Å) and 4 Ca at 3.72 Å", "Zn": "1 Zn at 2.42 Å, 2 Sn at 2.77 Å and 6 Ca (4 at 3.19 and 2 at 3.22 Å)", "Sn": "4 Zn at 2.77 Å and 8 Ca (4 at 3.50 and 4 at 3.52 Å)"}, "lowest_mixture_of_other_formulas": [{"formula": "Ca2Sn", "space_group": "Pnma", "share_of_atoms": 0.4, "formation_energy_eV_per_atom": -0.766, "structure_is_from": "the Materials Project"}, {"formula": "CaZn5", "space_group": "P6/mmm", "share_of_atoms": 0.4, "formation_energy_eV_per_atom": -0.263, "structure_is_from": "the Materials Project"}, {"formula": "CaZnSn", "space_group": "P6_3mc", "share_of_atoms": 0.2, "formation_energy_eV_per_atom": -0.59, "structure_is_from": "the Materials Project"}], "energy_above_that_mixture_meV_per_atom": 90}, "structure": {"cell": {"a": 4.412, "b": 5.78, "c": 9.425}, "sites": [["Ca", "4i", 0, 0, 0.2911], ["Zn", "4g", 0, 0.291, 0], ["Sn", "2b", 0, 0.5, 0.5]], "relaxed_in": "r²SCAN", "before_relaxation": {"source": "a calculated one from the Alexandria database", "space_group": "Immm", "cell": {"a": 4.437, "b": 6.005, "c": 9.279}, "sites": [["Ca", "4i", 0, 0, 0.292], ["Zn", "4g", 0, 0.292, 0], ["Sn", "2b", 0, 0.5, 0.5]]}}, "notes_on_the_results": {"notes": ["Another structure of this formula, one from Alexandria in space group Cmmm, lies 25 meV per atom below the crystal. That structure has a formation energy of −0.465 eV per atom and 23.6 Å³ per atom, and is listed with 5 atoms in its primitive cell. On its own mesh of k-points, that structure's gap is zero in r²SCAN.", "No lower state came from starting with parallel spins."]}, "run_times": {"relaxation_and_ground_state": ["The learned potential PET-MAD, first guess at the structure, which DFT may not use (5 atoms): 14 s on 4 vCPUs (AMD EPYC).", "r²SCAN single point, 5 runs (5 atoms): from 8 s (72 k-points, spin-polarised) to 25 s (784 k-points) on 4 vCPUs (Intel Xeon), summing to 77 s.", "r²SCAN relaxation (5 atoms, 320 k-points, 7 steps): 20 s on 4 vCPUs (Intel Xeon).", "r²SCAN relaxation (5 atoms, 784 k-points, 5 steps): 10 s on 16 vCPUs (AMD EPYC).", "r²SCAN single point with band energies (5 atoms, 432 k-points, bands at 322 k-points): 6 s on 16 vCPUs (AMD EPYC).", "r²SCAN single point with density of states (5 atoms, 135 k-points, 1,080-point k-mesh for the density of states): 16 s on 4 vCPUs (Intel Xeon).", "r²SCAN+SOC single point with density of states (5 atoms, 135 k-points, 1,080-point k-mesh for the density of states): 11 s on 16 vCPUs (AMD EPYC).", "Together these used 16 vCPU-minutes."]}}